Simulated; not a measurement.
{"formula": "CuC2NH2Br", "space_group": "P-1", "property": "lattice thermal conductivity", "of": {"temperature_K": 600}, "method": {"name": "the phonons' Boltzmann equation with three-phonon, four-phonon and isotope scattering, and wave-like tunnelling between branches, on forces from r²SCAN+rVV10", "program": "The DFT code, phono3py 4.13 and FourPhonon 1.3, with our own scripts for the force constants", "known_error": "In our tests near 300 K, some in PBEsol, crystals that were too anharmonic for this method or had imaginary modes came out at 0.3 to 4 times the measured value."}, "notes": ["Wavevectors q are in the reciprocal axes of the conventional cell.", "The remaining notes are on the crystal's structure and ground state.", "r²SCAN binds monovalent Cu in halides too weakly against divalent Cu and the metal, by 0.3 to 0.5 eV for each Cu atom in our tests against measurement. So it makes the real CuCl, CuBr and CuI unstable, and halides with less Cu too stable.", "r²SCAN+rVV10 puts Cu's and Ag's filled d levels too high, so such a compound's gap is typically 0.6 to 1.1 eV too narrow, and can close."], "caution": "Some of these results are doubtful; see the notes after them.", "values": {"conductivity_W_per_m_K": null}, "structure": {"cell": {"a": 3.772, "b": 6.897, "c": 7.734, "alpha": 109.03, "beta": 99.26, "gamma": 95.76}, "sites": [["Cu", "2i", 0.1986, 0.443, 0.3728], ["C", "2i", 0.1148, 0.8262, 0.0098], ["C", "2i", 0.1887, 0.0068, 0.1643], ["N", "2i", 0.0746, 0.1826, 0.1561], ["H", "2i", 0.2102, 0.6857, 0.0181], ["H", "2i", 0.3403, 0.0117, 0.2976], ["Br", "2i", 0.2698, 0.3325, 0.6508]], "relaxed_in": "r²SCAN+rVV10", "starting_structure": "a measured one from the Crystallography Open Database"}, "ground_state": {"method": "r²SCAN+rVV10", "program": "dft", "energy_above_hull_meV_per_atom": 209, "magnetic_order": "none"}, "notes_on_the_results": {"notes": ["The conductivity isn't settled, since at 600 K the calculated widths of its phonons are on average 41.0% of their frequencies, counting none as over 100%, and we trust this perturbation theory only up to 8%. Without four-phonon scattering, whose calculated rates are unsure once they are so high, the mean width would be 12.9%. The fitted force constants give no imaginary phonon.", "Much of the heat would pass by tunnelling between modes, which this method overestimates in a crystal of weakly bound layers, chains or molecules. The solution itself came to 1.44 W/(m K), as a mean over directions. That and the figures below may be far off, and count as no values. In our tests, crystals that were too anharmonic mostly came out at 0.4 to 0.9 times their measured conductivities, but CuI at 4 times. The force constants were fitted to the forces in 142 randomly displaced supercells, with Born charges found by perturbation theory with r²SCAN.", "By direction, the solution came to 0.69 W/(m K) along a, 1.92 along b and 1.67 along c, and its principal values are 0.25, 1.67 and 2.40. The lowest lies 27° from a. The lowest isn't settled, since much of it is tunnelling between modes, which this method overestimates across weakly bound layers or chains.", "The heat capacity is 2.25 MJ/(m³ K). In displacements as large as classical thermal motion's, the cubic forces are 19% of the harmonic ones. The strongest bonds set that figure, which says little of a loosely held atom. Over all the modes, most of which carry little heat, the phonons' widths are on average 41.0% of their frequencies, and would be 12.9% without four-phonon scattering. Four-phonon collisions make 41% of the scattering of those that carry the heat.", "Half of the heat is carried by phonons below 23 cm⁻¹, and nine tenths below 49, in a spectrum that reaches 3177 and whose widest gap runs from 1614 to 3163. Half is carried by free paths of over 5.1 nm, in modes that hold 0.40% of the heat capacity. Half is carried by phonons that are faster than 2.2 km/s, and half by those that live longer than 2.0 ps. These medians follow whichever modes still carry the heat, so more scattering can raise them.", "By frequency, in steps of 10 cm⁻¹ from zero, the shares of the heat are 14, 27, 31, 14, 5, 3, 1, 0 and 1%, with 5% above 90. By branch, counted from the lowest at each wavevector, the first 6 carry 44, 30, 17, 2, 1 and 0%, and the other 36 together 5%.", "These are the 8 modes with the largest shares of the heat on this mesh of 637 wavevectors, each with its number of equivalent wavevectors, its frequency, speed and lifetime, and their joint share: branch 1 at q = (1/13, 0, 0), ×2, 8 cm⁻¹, 3.4 km/s, 12 ps, 9.5%; branch 3 at q = (1/13, 0, 0), ×2, 21 cm⁻¹, 2.9 km/s, 5.2 ps, 2.9%; branch 1 at q = (1/13, 1/7, −1/7), ×2, 11 cm⁻¹, 2.4 km/s, 8.7 ps, 2.8%; branch 2 at q = (0, 1/7, 0), ×2, 13 cm⁻¹, 2.4 km/s, 6.0 ps, 2.4%; branch 2 at q = (0, 0, 1/7), ×2, 13 cm⁻¹, 2.6 km/s, 5.8 ps, 2.4%; branch 1 at q = (1/13, −1/7, 1/7), ×2, 10 cm⁻¹, 2.5 km/s, 6.0 ps, 2.1%; branch 3 at q = (0, 1/7, −1/7), ×2, 23 cm⁻¹, 2.8 km/s, 3.7 ps, 2.0%; branch 3 at q = (0, 1/7, 0), ×2, 25 cm⁻¹, 3.9 km/s, 1.8 ps, 1.9%. The modes nearest Γ also stand for the longer waves that the mesh misses, so their shares, and those of the lowest frequencies, depend on the mesh. The four-phonon rates are sampled at random, so the lifetime and share of a mode that is scattered mostly that way can be far off.", "It would be 14% higher without four-phonon scattering, the same with one isotope of each element, and the same by relaxation times. Tunnelling between modes gives 87% of it, or 1.3 W/(m K), which is left out of the shares of the heat above. Our own correction for the longest sound waves, which phono3py's mesh samples poorly, gives 2% of the conductivity. In grains of 100 nm, whose walls scatter every phonon, it is 1.42 W/(m K), or 99% as much. That includes 1.3 W/(m K) of tunnelling, which was calculated again with the walls' scattering added to the modes' widths. Of the heat in those grains, tunnelling aside, half is carried below 23 cm⁻¹ and nine tenths below 52, and the lowest three branches carry 90%. Tunnelling isn't calculated again for the mean values without four-phonon scattering and with one isotope of each element, but is held at 1.3 W/(m K).", "By the fitted force constants, the lowest optical mode at Γ is 46 cm⁻¹, with 62% of its kinetic energy on Br and 32% on Cu; and the lowest mode of the waves that double the cell, at q = (0, 0, 1/2), is 20 cm⁻¹, moving the atoms mostly along a, with 50% of its kinetic energy on Cu and 45% on Br. Under 40 cm⁻¹ the fit can be off by tens of cm⁻¹, and can hide a weak instability. A mode can be low because its atoms are heavy, so these shares needn't show which atom is held most loosely.", "At 600 K its phonons are strongly damped. Heat then also shifts their frequencies, which is left out, and can change the value by a third or more. The widths and the four-phonon share may be too high, and the conductivity too low, since the crystal has stiff bonds, with phonons up to 3177 cm⁻¹, and where such bonds swing, as in a molecular ion, this method can overstate four-phonon scattering. Hydrogen's zero-point motion is large, and its effect on the force constants is left out. In our test, r²SCAN gave LiH 1.5 times its measured conductivity, and NaH 3 times a pressed pellet's.", "In its harmonic spectrum, by frozen waves, a mode at Γ or on the zone's boundary is too soft, beside the calculation's noise, to be sure of its frequency or that it's real."]}, "run_times": {"this_property": ["Drawing of randomly displaced supercells: 2 s on 4 vCPUs (AMD EPYC).", "r²SCAN+rVV10 single point, 146 runs: from 6 s (42 atoms, 10 k-points) to 20 s (56 atoms, 18 k-points) on 16 vCPUs, summing to 25 min.", "r²SCAN DFPT permittivity and Born charges with their ground state (14 atoms, 128 k-points, further k-points of its own for the field's response): 33 s on 16 vCPUs (AMD EPYC).", "phono3py and FourPhonon, phonon Boltzmann transport with three-phonon scattering and randomly sampled four-phonon processes, after a fit of force constants to given forces (14 atoms, 637 three-phonon q-points): 10 min on 16 vCPUs (AMD EPYC).", "Together these used 9.7 vCPU-hours."]}}